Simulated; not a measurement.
{"formula": "Ba11In6O3", "space_group": "I4/mcm", "property": "surface energy and work function", "of": {"face": "(0 0 1)", "terminations": ["half a plane of Ba, with Ba4O3 at 0.52 Å beneath it as cut", "half a plane of Ba, with Ba3In6 at 2.28 Å beneath it as cut"]}, "method": {"name": "r²SCAN on a slab", "program": "dft", "known_error": "In our r²SCAN tests, work functions were 0.2 eV too low on average and up to 0.7 (37 faces of 16 crystals), and five elements' mean surface energies within 21% of measurement; compounds' are untested."}, "notes": ["The surface stress is rough: in our test on one face of a metal, it went from 0.8 to 1.9 N/m with the mesh and the thickness.", "The cut leaves half of one plane on each side, and a face that ends in a whole plane can have very different values.", "The cut breaks 10.8 Ba–In (3.58 to 3.87 Å) and 3.3 Ba–O (2.77 to 2.83 Å) bonds per nm², for the two new faces together.", "The slab's two sides differ, so its energy and stress are their means, and any pair of numbers is in the order of the terminations.", "The slab is bare and stoichiometric. A learned potential (PET-OMat) chose its cut and starting positions, from which r²SCAN relaxed it, with its middle held. A reconstruction may have been missed, and no other thickness was tried."], "structure": {"cell": {"a": 15.485, "c": 11.207}, "sites": [["Ba", "4c", 0, 0, 0], ["Ba", "8h", 0.2305, 0.7305, 0], ["Ba", "16i", 0.1261, 0.1261, 0.25], ["Ba", "16l", 0.1257, 0.6257, 0.2967], ["In", "8h", 0.0655, 0.5655, 0], ["In", "16k", 0.0007, 0.7571, 0], ["O", "4a", 0, 0, 0.25], ["O", "8e", 0.25, 0.25, 0.25]], "relaxed_in": "r²SCAN", "starting_structure": "a calculated one from the Materials Project", "slab": {"atoms": 80, "thickness_A": 11.2, "surface_cell": {"a": 15.48, "b": 15.48, "gamma": 90.0}}}, "values": {"mean_surface_energy_J_per_m2": 0.53, "work_function_eV": [2.29, 2.26], "mean_tensile_surface_stress_averaged_over_directions_N_per_m": 0.3, "outer_atoms_move_out_from_slab_middle_A": [{"Ba": 0.04}, {"Ba": -0.22}]}, "ground_state": {"method": "r²SCAN", "program": "dft", "energy_above_hull_meV_per_atom": 0, "magnetic_order": "none"}, "notes_on_the_results": {"notes": ["Another cut of this face gives 0.5 J/m², as the mean of its two sides."]}, "run_times": {"this_property": ["The learned potential PET-OMat, first guess at the structure, which DFT may not use (40 atoms): 9 s on 4 vCPUs (AMD EPYC).", "The learned potential PET-OMat, screening and relaxations of candidate slabs, 4 runs: from 1.7 min (at most 112 atoms, 1 face) to 4.5 min (at most 194 atoms, 8 faces) on 16 vCPUs, summing to 12 min.", "r²SCAN relaxation in a fixed cell, 6 runs (cell with vacuum): from 5.9 min (40 atoms, 16 k-points, 4 steps) to 2.1 h (80 atoms, 9 k-points, 15 steps) on 16 vCPUs (AMD EPYC), summing to 6.3 h.", "r²SCAN single point, 5 runs: from 69 s (40 atoms, 192 k-points) to 35 min (80 atoms, 16 k-points, cell with vacuum) on 16 vCPUs (AMD EPYC), summing to 45 min.", "r²SCAN single point, 5 runs (80 atoms): from 8.8 min (16 k-points, cell with vacuum) to 14 min (25 k-points, cell with vacuum) on 32 vCPUs (AMD EPYC), summing to 58 min.", "Together these used 146 vCPU-hours.", "These runs were for 6 cuts of its faces together."]}}